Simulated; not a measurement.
{"formula": "NaI3O8", "space_group": "P-4", "property": "point defect", "of": {"defect": "interstitial Li"}, "method": {"name": "DD-RSH-CAM supercell at one k-point, with the atoms held where r²SCAN left them after a search in PBEsol, and corrected for its size", "program": "VASP 6.6.1, with our DFT code for the band gap and the permittivities, and pydefect 0.10.1 for the correction"}, "notes": ["Charges from +1 to −1 were calculated, in a supercell of 48 atoms whose images lie 10.0 Å apart. There, at one mean-value k-point, away from Γ, VASP relaxed seven defect structures with PBEsol, and then, with r²SCAN, the best at each charge that the defect held. A relaxation stops, often at its first step in the second functional, once it is predicted to gain under 4 meV more in the first or 8 meV in the second, and that gain is counted. One that runs out of steps may have up to 50 meV left. The size correction (after Kumagai and Oba) uses a static permittivity of 7.1 to 17.6 by axis.", "A charge more negative than 0 would be unusual for this defect, and isn't counted.", "Only its likeliest places were calculated, so a lower one may have been missed. Only the nearest neighbours are listed, so longer bonds may be left out.", "In our tests on nine oxides of Zn, Cd or main-group metals, DD-RSH-CAM's gap was always wider than the measured one, by 0.7 eV on average. So this gap may be too wide, and levels may lie nearer one edge or both than is given.", "The remaining notes are on the crystal's structure and ground state.", "The gap in r²SCAN is typically 20 to 30% too narrow, by our tests."], "caution": "Some of these results are doubtful; see the notes after them.", "structure": {"cell": {"a": 8.15, "c": 5.766}, "sites": [["Na", "1a", 0, 0, 0], ["Na", "1c", 0.5, 0.5, 0], ["I", "2g", 0, 0.5, 0.1059], ["I", "4h", 0.23, 0.2482, 0.613], ["O", "4h", 0.0133, 0.2257, 0.6583], ["O", "4h", 0.0891, 0.7343, 0.1412], ["O", "4h", 0.1675, 0.4472, 0.3017], ["O", "4h", 0.2682, 0.4272, 0.7873]], "relaxed_in": "r²SCAN", "starting_structure": "a calculated one from the Materials Project"}, "values": {"host_band_gap_eV": 6.08, "stable_charges": [1], "further_charges_may_be_stable": true, "transition_levels": []}, "ground_state": {"method": "r²SCAN", "program": "our DFT code", "energy_above_hull_meV_per_atom": 0, "magnetic_order": "none"}, "notes_on_the_results": {"notes": ["VASP then ran DD-RSH-CAM on three of the defect's structures and on the perfect cell, with the atoms held. Those are the states that were stable in r²SCAN or might become so, and the hybrid hasn't tested any other charge. The valence-band top is the perfect cell's highest level, moved by r²SCAN's step from its k-point to the true top, and the gap of 6.1 eV is DD-RSH-CAM's by our DFT code. These values leave out spin–orbit coupling, which narrows the ground state's gap by 0.09 eV. DD-RSH-CAM's share of exact exchange falls from 100% at short range to 27% at long range, which is the inverse of the crystal's electronic permittivity, and is half way between at 0.4 Å.", "The study in r²SCAN has these doubts. At a charge of −1, but for the move of the conduction-band bottom to HSE06's, electrons are bound hardly more deeply than in the perfect crystal, if at all, and may lie on the host. So that charge isn't counted. Whether a charge more negative than +1 is stable isn't known, since that turns on an energy that this method can't give. The hybrid ran only on its structures, so a level beside a charge of −1 isn't settled here either.", "As the Fermi level rises through the gap, the defect's charge seems to go from +1 to −1. (+1/−1) isn't settled, and came out 3.90 eV above the valence-band top and 2.18 eV below the conduction-band bottom. It takes more than one electron at once (negative U), and there the charge 0 lies 0.87 eV higher.", "Counting from the valence-band top, the study from r²SCAN's energies, in HSE06's gap of 4.6 eV, has (+1/−1) at 2.91 eV. That puts (+1/−1) 1.74 eV below HSE06's conduction-band bottom. Not all of that study's levels are settled.", "At a charge of +1, it has 4 O at 1.97 to 2.17 Å. At a charge of −1, it has 4 O at 1.93 to 2.06 Å, and one O atom has moved 1.2 Å towards it.", "At a charge of −1, DD-RSH-CAM leaves a force of 2.2 eV/Å, net of any in the perfect cell, on an atom, so that state might gain up to some tenths of an eV by relaxing.", "At a charge of −1 the defect has more electrons than its kind usually holds. The extra electrons may be trapped on the host's atoms beside it, and no run shows whether they would be lower if trapped far away."], "on_the_method": {"known_error": "This sort of defect wasn't checked systematically, but donors' levels deeper than 0.1 eV were 0.4 eV from measured ones on average, and anion vacancies' 0.2 eV."}}, "run_times": {"this_property": ["Our DFT code, r²SCAN DFPT permittivity and Born charges with their ground state (24 atoms, 24 k-points, further k-points of its own for the field's response): 26 s on 16 vCPUs (AMD EPYC).", "Our DFT code, RPA@r²SCAN dielectric matrix at one q-point with its ground state (24 atoms, 2 k-points, 1,598 empty bands, 150 eV screening cutoff): 73 s on 16 vCPUs (Intel Xeon).", "Our DFT code, DD-RSH-CAM single point (24 atoms, 16 k-points): 1.7 min on 16 vCPUs (Intel Xeon).", "Our DFT code, DD-RSH-CAM's screened stand-in single point with band energies (24 atoms, 16 k-points, bands at 2 k-points): 87 s on 16 vCPUs (Intel Xeon).", "Our DFT code, r²SCAN single point (24 atoms, 24 k-points): 20 s on 4 vCPUs (Intel Xeon).", "Our DFT code, HSE06 single point with band energies (24 atoms, 16 k-points, bands at 2 k-points): 1.9 min on 16 vCPUs (AMD EPYC).", "Our DFT code, r²SCAN single point with band energies (24 atoms, 54 k-points, bands at 4 k-points): 25 s on 4 vCPUs (AMD EPYC).", "Our DFT code, r²SCAN DFPT Γ-point phonons, permittivity and Born charges with their ground state (24 atoms, 24 k-points, 96-point k-mesh for the field's response in a reduced basis): 22 min on 16 vCPUs (Intel Xeon).", "pydefect, finite-size charge corrections, 9 runs: 1 to 4 s each on 4 vCPUs, summing to 19 s.", "Its runs, timed or not, include those on the perfect crystal, and the semilocal search for the defect's structures."]}}